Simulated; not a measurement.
{"formula": "HfTiRuIr", "space_group": "F-43m", "property": "plasma frequency and Fermi velocity", "method": {"name": "r²SCAN", "program": "The DFT code and BoltzTraP2 26.3.1", "known_error": "In our tests on 28 metals, its plasma frequencies missed the measured ones by 13% in the median and were mostly too high, most of all in the magnets Fe and FeSn, at 1.7 and 2.6 times the measured."}, "notes": ["BoltzTraP2 interpolated the bands from 120 irreducible k-points. The sums over the Fermi surface are at 300 K, without spin–orbit coupling. The plasma frequency is Drude's, unscreened. All electrons are taken to have one mean free path λ, which isn't calculated. Correlations that make electrons heavier are left out.", "These are the figures of the magnetic order that is given, and can change much with that order.", "The remaining notes are on the crystal's structure and ground state.", "The magnetic orders were compared without spin–orbit coupling, which is strong on Ru, and can change which is lowest."], "caution": "The crystal's structure or ground state is in some doubt; see the notes after the results.", "values": {"plasma_frequency_eV": 4.8, "rms_fermi_velocity_1e5_m_per_s": 4.3, "resistivity_times_mean_free_path_1e-16_ohm_m2": 9.96, "spin_polarisation_of_current_percent": 37}, "structure": {"cell": {"a": 6.34}, "sites": [["Hf", "4a", 0, 0, 0], ["Ti", "4b", 0.5, 0.5, 0.5], ["Ru", "4c", 0.25, 0.25, 0.25], ["Ir", "4d", 0.75, 0.75, 0.75]], "relaxed_in": "r²SCAN", "starting_structure": "a calculated one from the Alexandria database"}, "ground_state": {"method": "r²SCAN", "program": "dft", "energy_above_hull_meV_per_atom": 99, "magnetic_order": "ferromagnetic", "kind_of_order_is_decided_in_this_method": false}, "notes_on_the_results": {"notes": ["The mean plasma frequency is 3.98 eV for the majority spin and 2.68 eV for the minority spin, which add in squares. In these sums the two spins have 0.58 and 0.18 states per eV and atom, with root-mean-square velocities of 4.08 and 4.96 × 10⁵ m/s. With one relaxation time, the current's spin polarisation is 37%, in favour of the majority spin.", "The remaining notes are on the crystal's structure and ground state.", "The magnetic order is undecided, since the lowest states are too close to rank with confidence. DFT often gives a metal weak moments that the real one lacks, so this one's may not be real."]}, "run_times": {"this_property": ["r²SCAN single point with band energies, 2 runs (4 atoms, 3,456 k-points, spin-polarised): 31 s (bands at 56 k-points) and 53 s (bands at 120 k-points) on 4 vCPUs.", "r²SCAN single point with band energies (4 atoms, 3,456 k-points, bands at 320 k-points, spin-polarised): 30 s on 16 vCPUs (Intel Xeon).", "BoltzTraP2, band interpolation and Boltzmann transport, 2 runs (4 atoms): 10 s (8 bands, 56 irreducible k-points) and 14 s (9 bands, 120 irreducible k-points) on 4 vCPUs (AMD EPYC).", "Together these used 15 vCPU-minutes."]}}